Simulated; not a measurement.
{"formula": "RuZn", "space_group": "P4/nmm", "property": "relaxed structure and formation energy", "method": {"name": "r²SCAN", "program": "dft", "known_error": "On alloys and other crystals with few anions or none in our tests, it missed measured formation enthalpies by 0.05 eV per atom and volumes by 1.5% on average. Its competing phases and elements may have used any of our builds. Put on one zero, their energies agreed within 0.13 meV per atom in nine of ten, but about one magnetic run in fifty ended in another state."}, "notes": ["The hull is built from a list of measured and predicted phases of these elements, in the same method. Most of those were relaxed by a learned potential and then loosely by DFT, which in a few left the potential's cell as it was.", "In our tests the cohesive energies of 22 transition metals missed by 0.4 eV per atom on average, and a compound carries its elements' errors in proportion.", "The states at the Fermi level are averaged over about 0.1 eV.", "The formation energy is relative to hcp Ru and hcp Zn.", "Our list of phases has no other structure of this formula, so none was compared."], "values": {"formation_energy_eV_per_atom": -0.073, "energy_above_hull_meV_per_atom": 44, "cohesive_energy_eV_per_atom": 3.96, "band_gap_eV": 0.0, "states_at_fermi_level_per_eV_per_atom": 0.37, "unenhanced_sommerfeld_coefficient_mJ_per_K2_per_mol_of_atoms": 0.88, "density_g_per_cm3": 10.23, "volume_Å3_per_atom": 13.5, "magnetic_order": "none", "dimensions_of_bonding": 3, "is_polar": false, "nearest_neighbours_Å": {"Ru–Ru": 2.58, "Zn–Zn": 2.62}, "neighbours": {"Ru": "8 Ru (4 at 2.58 and 4 at 2.83 Å) and 4 Zn at 2.63 Å [cuboctahedron]", "Zn": "8 Zn (4 at 2.62 and 4 at 2.83 Å) and 4 Ru at 2.63 Å [cuboctahedron]"}, "lowest_mixture_of_other_formulas": [{"formula": "RuZn3", "space_group": "I4/mmm", "share_of_atoms": 0.667, "formation_energy_eV_per_atom": -0.175, "structure_is_from": "the Materials Project"}, {"formula": "Ru", "share_of_atoms": 0.333}], "energy_above_that_mixture_meV_per_atom": 44}, "structure": {"origin_choice": 2, "cell": {"a": 2.832, "c": 6.733}, "sites": [["Ru", "2c", 0.25, 0.25, 0.1209], ["Zn", "2c", 0.25, 0.25, 0.6258]], "relaxed_in": "r²SCAN", "before_relaxation": {"source": "a calculated one from the Open Quantum Materials Database", "space_group": "P4/nmm", "origin_choice": 2, "cell": {"a": 2.89, "c": 6.599}, "sites": [["Ru", "2c", 0.25, 0.25, 0.1215], ["Zn", "2c", 0.25, 0.25, 0.6246]]}}, "notes_on_the_results": {"notes": ["DFT reaches this structure both by itself and after a learned potential has taken the relaxation's first steps. No distortion of lower symmetry was looked for, except any that an order of spins or orbitals brings, so the crystal may be unstable against one.", "The relaxed crystal is itself among the listed phases, one from OQMD.", "No lower state came from starting with parallel spins."]}, "run_times": {"relaxation_and_ground_state": ["The learned potential PET-MAD, first guess at the structure, which DFT may not use (4 atoms): 10 s on 4 vCPUs (AMD EPYC).", "r²SCAN single point, 5 runs (4 atoms): from 3 s (192 k-points, spin-polarised) to 7 s (576 k-points, spin-polarised, light settings) on 4 vCPUs, summing to 24 s.", "r²SCAN relaxation, 3 runs (4 atoms): from 5 s (256 k-points, 6 steps) to 32 s (3,888 k-points, 7 steps) on 4 vCPUs, summing to 43 s.", "r²SCAN single point with band energies (4 atoms, 784 k-points, bands at 337 k-points): 6 s on 4 vCPUs (AMD EPYC).", "Together these used 5.5 vCPU-minutes."]}}